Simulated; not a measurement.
{"formula": "HgSe", "space_group": "P3_221", "property": "point defect", "of": {"defect": "Br on Se's site"}, "method": {"name": "r²SCAN+rVV10 supercell at one k-point, searched from several starting structures in PBEsol, corrected for its size, and set against HSE06's band edges", "program": "VASP 6.6.1, with our DFT code for the band edges and the permittivity, and pydefect 0.10.1 for the correction", "known_error": "Twenty donors' levels were 0.15 eV from measured ones on average, but the seven deeper than 0.1 eV were 0.4 off and the worst 1.4; formation energies were 0.5 eV off for Schottky and Frenkel pairs, nearly all in halides, and a like calculation of neutral oxygen vacancies was 0.8 eV off."}, "notes": ["Charges from +1 to −1 were calculated, in a supercell of 54 atoms whose images lie 12.3 Å apart. There, at one mean-value k-point, away from Γ, VASP relaxed ten defect structures with PBEsol, and then, with r²SCAN+rVV10, the best at each charge that the defect held. A relaxation stops, often at its first step in the second functional, once it is predicted to gain under 4 meV more in the first or 8 meV in the second, and that gain is counted. One that runs out of steps may have up to 50 meV left. The size correction (after Kumagai and Oba) uses a static permittivity of 20 to 29 by axis.", "Only the nearest neighbours are listed, so longer bonds may be left out.", "The remaining notes are on the crystal's structure and ground state.", "Without spin–orbit coupling, a narrow gap in r²SCAN+rVV10 of a compound of Sb, Te, Hg or Tl can be too wide as well as too narrow."], "caution": "Some of these results are doubtful; see the notes after them.", "structure": {"cell": {"a": 4.299, "c": 9.793}, "sites": [["Hg", "3a", 0.3041, 0, "2/3"], ["Se", "3b", 0.4857, 0, "1/6"]], "relaxed_in": "r²SCAN+rVV10", "starting_structure": "a calculated one from the Materials Project"}, "values": {"host_band_gap_eV": 1.42, "stable_charges": [1, 0], "further_charges_may_be_stable": true, "transition_levels": [{"charges": "+1/0", "above_valence_band_eV": 1.41, "below_conduction_band_eV": 0.02, "kind": "shallow donor"}], "formation_energy_with_fermi_level_at_valence_band_top_eV": {"+1": -0.43, "0": 0.98}, "formation_energy_with_fermi_level_in_mid_gap_eV": 0.28, "growth_for_these_energies": {"favours_the_defect": "most", "chemical_potentials_from_elements_at_0_K_eV": {"Br": -1.08, "Se": -0.51}, "in_equilibrium_with": ["Br₂ gas at 1000 K and 1 bar", "elemental Hg"]}}, "ground_state": {"method": "r²SCAN+rVV10", "program": "our DFT code", "energy_above_hull_meV_per_atom": 0, "magnetic_order": "none"}, "notes_on_the_results": {"notes": ["Aligned by the mean electrostatic potential, HSE06's valence-band top lies 0.24 eV below r²SCAN+rVV10's, and its conduction-band bottom 0.16 eV above r²SCAN+rVV10's, whose gap is 1.02 eV with the supercell's settings. These values leave out spin–orbit coupling, which narrows the ground state's gap by 0.02 eV. Unless it is said below, a deep level stays put while those edges move, so its depth changes by that edge's shift.", "The level (+1/0) is shallow: no deeper state of its electron was found by a search that began in PBEsol, and a hydrogen-like model with a calculated band mass of 0.57 free-electron masses binds it by roughly 0.015 eV.", "At a charge of +1, it has 4 Hg at 2.77 to 3.36 Å, where Se had 4 Hg at 2.52 to 3.12 Å.", "At a charge of −1 the extra electrons spread widely from each of the search's usual starting structures that settled in PBEsol, whose conduction band lies too low. So four distorted starting structures were relaxed again at a k-point where that band lies 0.48 eV higher. None gave a settled structure with those electrons localised in the gap. A DX centre isn't ruled out.", "Br₂ is taken as no richer than at 1000 K and 1 bar, and all else is at 0 K. With the Fermi level less than 0.43 eV above the valence-band top its energy is below zero, so it would form until it had pushed the Fermi level back."]}, "run_times": {"this_property": ["Our DFT code, r²SCAN single point, 2 runs (6 atoms): 6 s (81 k-points) and 8 s (243 k-points) on 4 vCPUs.", "Our DFT code, r²SCAN single point with band energies, 5 runs (6 atoms): from 3 s (81 k-points, bands at 19 k-points) to 16 s (81 k-points, bands at 69 k-points) on 4 vCPUs, summing to 39 s.", "Our DFT code, HSE06 single point with band energies (6 atoms, 144 k-points, bands at 2 k-points): 47 s on 16 vCPUs (AMD EPYC).", "Our DFT code, r²SCAN DFPT Γ-point phonons, permittivity and Born charges with their ground state (6 atoms, 196 k-points, further k-points of its own for the field's response): 79 s on 4 vCPUs (AMD EPYC 9R45).", "pydefect, finite-size charge corrections, 9 runs: 2 to 3 s each on 4 vCPUs (Intel Xeon), summing to 20 s.", "Its runs, timed or not, include those on the perfect crystal, and any on an element, but not those behind its hull of competing phases."]}}